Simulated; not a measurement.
{"formula": "AgZn2AlTe4", "space_group": "I-42m", "property": "point defect", "of": {"defect": "Te vacancy"}, "method": {"name": "HSE06 supercell at one k-point, with the atoms held where r²SCAN+rVV10 left them after a search in PBEsol, and corrected for its size", "program": "VASP 6.6.1, with our DFT code for the band gap and the permittivities, and pydefect 0.10.1 for the correction", "known_error": "Seven anion vacancies' levels were 0.5 eV from measured ones on average."}, "notes": ["Charges from +2 to −4 were calculated, in a supercell of 48 atoms whose images lie 11.5 Å apart. There, at one mean-value k-point, away from Γ, VASP relaxed 20 defect structures with PBEsol, and then, with r²SCAN+rVV10, the best at each charge that the defect held. A relaxation stops, often at its first step in the second functional, once it is predicted to gain under 4 meV more in the first or 8 meV in the second, and that gain is counted. One that runs out of steps may have up to 50 meV left. The size correction (after Kumagai and Oba) uses a static permittivity of 10.0 to 10.1 by axis.", "Only the nearest neighbours are listed, so longer bonds may be left out.", "The remaining notes are on the crystal's structure and ground state.", "r²SCAN+rVV10 puts Cu's and Ag's filled d levels too high, so such a compound's gap is typically 0.6 to 1.1 eV too narrow, and can close.", "With spin–orbit coupling a gap in r²SCAN+rVV10 is usually too narrow, so it needn't be nearer the real one than the gap without."], "structure": {"cell": {"a": 6.202, "c": 12.129}, "sites": [["Ag", "2a", 0, 0, 0], ["Zn", "4d", 0, 0.5, 0.25], ["Al", "2b", 0, 0, 0.5], ["Te", "8i", 0.2406, 0.2406, 0.3719]], "relaxed_in": "r²SCAN+rVV10", "starting_structure": "a calculated one, made by putting other elements into a structure from the Materials Project or the Crystallography Open Database and relaxing it with the learned potential PET-OMat"}, "values": {"host_band_gap_eV": 2.08, "stable_charges": [2, 0, -2], "further_charges_may_be_stable": true, "transition_levels": [{"charges": "+2/0", "above_valence_band_eV": 0.61, "below_conduction_band_eV": 1.47}, {"charges": "0/-2", "above_valence_band_eV": 1.63, "below_conduction_band_eV": 0.44}]}, "ground_state": {"method": "r²SCAN+rVV10", "program": "our DFT code", "energy_above_hull_meV_per_atom": 5, "magnetic_order": "none"}, "notes_on_the_results": {"notes": ["VASP then ran HSE06 on five of the defect's structures and on the perfect cell, with the atoms held. Those are the states that were stable in r²SCAN or might become so, and the hybrid hasn't tested any other charge. The valence-band top is the perfect cell's highest level, moved by r²SCAN's step from its k-point to the true top, and the gap of 2.1 eV is HSE06's by our DFT code. These values leave out spin–orbit coupling, which narrows the ground state's gap by 0.22 eV.", "As the Fermi level rises through the gap, the defect's charge goes from +2 to 0, then −2. (+2/0) lies 0.61 eV above the valence-band top and 1.47 eV below the conduction-band bottom. It takes more than one electron at once (negative U), and there the charge +1 lies 0.63 eV higher. (0/−2) lies 1.63 eV above the valence-band top and 0.44 eV below the conduction-band bottom. It takes more than one electron at once, but there the charge −1 lies 0.00 eV higher, so near that a negative U isn't shown.", "Counting from the valence-band top, the study from r²SCAN+rVV10's energies, in the same gap, has (+2/0) at 0.41 eV; (0/−1) at 1.46 eV; (−1/−2) at 1.59 eV.", "At a charge of +2, its nearest Al (at first 2.62 Å away) moves about 0.65 Å outwards, its 2 nearest Zn (at first 2.65 Å away) move about 0.7 Å outwards, and its nearest Ag (at first 2.76 Å away) moves about 0.5 Å outwards. At a charge of 0, one Ag atom nearby moves 1.8 Å towards the site, and then has 1 Al at 2.56 Å, 1 Zn at 2.65 Å and 1 Te at 2.99 Å. At a charge of −2, one Ag atom nearby moves 1.9 Å towards the site, and then has 1 Al at 2.48 Å and 2 Zn at 2.70 Å."]}, "run_times": {"this_property": ["Our DFT code, r²SCAN single point, 2 runs (8 atoms): 8 s (36 k-points) and 14 s (200 k-points) on 4 vCPUs (Intel Xeon 6975P-C).", "Our DFT code, r²SCAN single point with band energies, 3 runs (8 atoms): from 8 s (36 k-points, bands at 13 k-points) to 22 s (36 k-points, bands at 49 k-points) on 4 vCPUs, summing to 38 s.", "Our DFT code, HSE06 single point with band energies (8 atoms, 75 k-points, bands at 2 k-points): 61 s on 16 vCPUs (Intel Xeon).", "Our DFT code, r²SCAN DFPT Γ-point phonons, permittivity and Born charges with their ground state (8 atoms, 75 k-points, 7×7×7 k-mesh for the density and further k-points of its own for the field's response): 3.4 min on 4 vCPUs (Intel Xeon 6975P-C).", "pydefect, finite-size charge corrections, 27 runs: 2 to 3 s each on 4 vCPUs, summing to 59 s.", "Its runs, timed or not, include those on the perfect crystal, and the semilocal search for the defect's structures."]}}